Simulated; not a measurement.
{"property": "migration barrier of a dopant or an impurity", "host": "BN", "host_structure": "zinc-blende", "guest": "Mg", "defect": "interstitial Mg", "charge": 2, "unpaired_electrons": 0, "choice_of_charge": "Only this charge was tried. It needn't be the stable one at a given Fermi level.", "definition": "The highest point of the lowest path that was found on which the guest can travel without end in at least one direction, counted from the defect's lowest form (a form is a relaxed local minimum), at a fixed charge and spin. As for diffusion in equilibrium, the path needn't pass through that form, though a guest that starts there has to get out of it first. The guest may take a host atom's site while that atom stays beside it (within 3.3 Å for the lowest form, unless the path has a lower one, and about 4.7 Å on the way, or 0.3 Å more in the larger cell). It leaves out the energy to form the defect, and any trapping at others.", "method": "Plane-wave PAW DFT in our DFT code, on the host's r²SCAN lattice, with the supercell fixed and all atoms free. Forms were relaxed from many starts and joined by climbing-image elastic bands, in r²SCAN at 420 eV, in 128 sites with one mean-value k-point. The search then went on from its low forms and hops in 432 sites with the Γ point. In all it took 78 relaxations and 52 bands in r²SCAN. r²SCAN's barrier is from single points on the deciding structures, at 520 eV with one mean-value k-point. HSE06's adds to each of those the change from r²SCAN to HSE06 in the 128-site cell, where both relaxed the forms and the bands. HSE06 had no search of its own. The barrier has no spin polarisation. Single points at 420 eV, with the searches' k-points, then tested the lowest form and the highest saddle against r²SCAN's triplet and, if that lay under 2.5 eV above, against a start with opposite spins. Warnings about magnetism can come from those. A charged cell has a uniform background, and no correction, which would nearly cancel in a barrier. There is no zero-point, thermal, spin–orbit or added dispersion term.", "known_errors": "Against measured barriers of interstitials, r²SCAN missed 13 in covalent semiconductors, mostly silicon, by 0.11 eV on average (at worst 0.75 too low); 5 of H, Li and He in TiO₂, SnO₂ and In₂O₃ by 0.42 eV on average (at worst 1.15 too low); and 10 loosely measured ones, most in nitrides, by 0.43 eV on average (at worst 1.15 too low). HSE06 did about as well. None was of a halogen or in HfO₂, ZrO₂ or Al₂O₃, and a measured barrier can include trapping or be along a harder direction. The search can miss a lower form or path. A second one, with other random starts and twice the effort, moved 3 of 97 barriers by over 0.1 eV. VASP, on the same structures, came within 0.02 eV of 18 r²SCAN barriers of closed-shell defects in hosts with a gap, on average, and 0.11 at worst.", "migration_barrier_eV": {"r2SCAN": 1.29, "HSE06": 1.3}, "r2SCAN_barrier_is_for_travel": "in all three dimensions", "directions": {"about": "These are r²SCAN's as relaxed, and those by extent count from form A. Directions and planes are in the conventional cell, and stand for their equivalents, which together may span more dimensions than one path does. All but the lowest had a lighter search, and so are upper bounds.", "r2SCAN_barriers_by_extent_of_travel_eV": {"in all three dimensions": 1.28}}, "path": {"about": "Structures and energies here are r²SCAN's as relaxed, before the final single points, and energies count from form A. A letter stands for all of a form's copies by symmetry, and a hop may be taken either way. Up to five of the lowest forms are listed, with those on the path. Other atoms than those named may lie well off their sites.", "forms": {"A": {"r2SCAN_energy_eV": 0.0, "is": "Mg between the sites. Nearest to the guest are 4 B at 1.82 Å and 6 N at 1.88 Å."}, "B": {"r2SCAN_energy_eV": 0.28, "is": "Mg between the sites. Nearest to the guest are 4 N at 1.71 Å and 6 B at 2.01 to 2.02 Å."}, "C": {"r2SCAN_energy_eV": 0.49, "is": "Mg 0.3 Å from a site of B, with a displaced B atom 2.1 Å from it. Nearest to the guest are 4 N at 1.75 to 1.93 Å and 1 B at 2.09 Å."}, "D": {"r2SCAN_energy_eV": 0.62, "is": "Mg on a site of B, with a displaced B atom 3.3 Å from it. Nearest to the guest are 4 N at 1.81 to 1.86 Å."}, "E": {"r2SCAN_energy_eV": 1.27, "is": "Mg on a site of B, with a displaced B atom 3.1 Å from it. Nearest to the guest are 4 N at 1.80 to 1.83 Å."}}, "hops": [{"hop": 1, "between": ["A", "B"], "largest_moves": "Mg by 1.6 Å", "r2SCAN_energies_along_it_eV": [0.0, 0.54, 1.28, 0.76, 0.28], "is_the_highest": true}], "a_sequence_of_hops_that_repeats": [1, 1], "at_the_highest_saddle": "Nearest to the guest are 3 N at 1.75 Å, 3 B at 1.95 Å and 1 N at 2.15 Å."}, "r2SCAN_as_relaxed_by_sites_in_the_supercell_eV": {"128": 1.44, "432": 1.28, "128, for the larger cell's form and saddle": 1.44}, "structures": {"about": "The cells are the host's r²SCAN ones. The atoms are those within 4.5 Å of the guest, in Å from it, as r²SCAN relaxed them. The saddle needn't lie beside the lowest form.", "space_group": "F-43m (216)", "conventional_cell_ang": [[3.61, 0.0, 0.0], [0.0, 3.61, 0.0], [0.0, 0.0, 3.61]], "supercell_ang": [[0.0, 10.829, 10.829], [10.829, 0.0, 10.829], [10.829, 10.829, 0.0]], "lowest_form": ["Mg 0.00 0.00 0.00", "B -1.05 -1.05 -1.05", "B -1.05 1.05 1.05", "B 1.05 1.05 -1.05", "B 1.05 -1.05 1.05", "N 0.00 0.00 1.88", "N -1.88 0.00 0.00", "N 0.00 1.88 0.00", "N 1.88 0.00 0.00", "N 0.00 0.00 -1.88", "N 0.00 -1.88 0.00", "B -0.92 -2.75 0.92", "B 0.92 -2.75 -0.92", "B -0.92 -0.92 2.75", "B -2.75 -0.92 0.92", "B -2.75 0.92 -0.92", "B 0.92 -0.92 -2.75", "B 0.92 0.92 2.75", "B -0.92 2.75 -0.92", "B -0.92 0.92 -2.75", "B 0.92 2.75 0.92", "B 2.75 -0.92 -0.92", "B 2.75 0.92 0.92", "N -1.81 -1.81 1.81", "N 1.81 1.81 1.81", "N 1.81 -1.81 -1.81", "N -1.81 1.81 -1.81", "N -1.86 -1.86 -1.86", "N -1.86 1.86 1.86", "N 1.86 1.86 -1.86", "N 1.86 -1.86 1.86", "B -2.75 -2.75 -0.90", "B -2.75 0.90 2.75", "B 0.90 -2.75 2.75", "B -0.90 -2.75 -2.75", "B -2.75 -0.90 -2.75", "B 2.75 -2.75 0.90", "B -0.90 2.75 2.75", "B -2.75 2.75 0.90", "B 2.75 2.75 -0.90", "B 0.90 2.75 -2.75", "B 2.75 0.90 -2.75", "B 2.75 -0.90 2.75", "N 0.00 -1.81 3.62", "N 0.00 -3.62 1.81", "N -1.81 -3.62 0.00", "N -1.82 0.00 3.62", "N -3.62 -1.81 0.00", "N -3.62 0.00 1.81", "N 0.00 1.82 3.62", "N 0.00 -3.62 -1.82", "N 1.82 -3.62 0.00", "N 3.62 -1.81 0.00", "N -3.62 0.00 -1.82", "N 0.00 -1.81 -3.62", "N 0.00 3.62 1.81", "N 3.62 1.82 0.00", "N 1.82 3.62 0.00", "N 3.62 0.00 1.81", "N -1.82 0.00 -3.62", "N -1.82 3.62 0.00", "N -3.62 1.82 0.00", "N 1.82 0.00 3.62", "N 3.62 0.00 -1.82", "N 0.00 3.62 -1.82", "N 1.82 0.00 -3.62", "N 0.00 1.82 -3.62"], "highest_saddle": ["Mg 0.00 0.00 0.00", "N 1.52 0.72 0.47", "N -0.72 0.47 -1.52", "N -0.47 -1.52 0.72", "B -1.80 -0.25 -0.72", "B 0.25 -0.72 1.80", "B 0.72 1.80 -0.25", "N 1.24 -1.24 -1.24", "B 2.28 -0.33 -0.40", "B 0.33 -0.40 -2.28", "B 0.40 -2.28 -0.33", "N -0.50 0.46 2.33", "N -0.46 2.33 0.50", "N -2.33 0.50 0.46", "B -1.40 1.40 1.40", "N -2.41 -1.35 -1.35", "N 1.35 -1.35 2.41", "N 1.35 2.41 -1.35", "B -1.48 1.46 -2.30", "B -1.46 -2.30 1.48", "B 2.30 1.48 1.46", "N 3.10 -1.28 0.52", "N -0.52 -3.10 -1.28", "N 1.28 0.52 -3.10", "N 1.32 -3.14 0.53", "N -0.53 -1.32 -3.14", "N 3.14 0.53 -1.32", "B -1.42 -2.22 -2.23", "B 2.22 -2.23 1.42", "B 2.23 1.42 -2.22", "N 1.32 2.33 2.33", "N -2.33 -1.32 2.33", "N -2.33 2.33 -1.32", "B 0.43 1.41 3.24", "B -3.24 -0.43 1.41", "B -1.41 3.24 -0.43", "B -1.46 -0.43 3.27", "B 0.43 3.27 1.46", "B -3.27 1.46 -0.43", "B 2.19 -2.19 -2.19", "N -2.34 -3.12 0.52", "N -0.52 2.34 -3.12", "N 3.12 0.52 2.34", "N -2.29 2.29 2.29", "B -3.26 -2.23 -0.39", "B 2.23 -0.39 3.26", "B 0.39 3.26 -2.23", "N -2.38 0.52 -3.17", "N -0.52 -3.17 2.38", "N 3.17 2.38 0.52", "B -3.30 -0.38 -2.29", "B 0.38 -2.29 3.30", "B 2.29 3.30 -0.38", "B -1.42 -4.02 -0.39", "B 4.02 -0.39 1.42", "B 0.39 1.42 -4.02", "B -1.44 -0.40 -4.04", "B 4.04 1.44 -0.40", "B 0.40 -4.04 1.44", "N -4.13 -1.30 0.51", "N 1.30 0.51 4.13", "N -0.51 4.13 -1.30", "N -4.14 0.52 -1.32", "N -0.52 -1.32 4.14", "N 1.32 4.14 0.52"]}, "warnings_in_any_run_including_those_set_aside": {"cutoff_below_recommended": "The cutoff of 420 eV is below the recommended 500 eV.", "neb_end_point": "The first end point is at least 0.613 eV higher than another geometry on the same side of the energy maximum, so the barrier from this end point is underestimated.", "lost_moment": "An atom or the cell lost its initial magnetic moment."}, "run_times": ["a first look at one charge, with several r²SCAN relaxations side by side, in our DFT code (129 atoms): 72 s on 16 vCPUs (AMD EPYC).", "a stretch of the search, which is many r²SCAN relaxations and elastic bands, in our DFT code, 2 runs (129 to 433 atoms): 1,132 to 3,049 s each on 16 vCPUs (AMD EPYC).", "r²SCAN single point, in our DFT code, 2 runs (129 atoms): 15 to 22 s each on 16 vCPUs (AMD EPYC).", "r²SCAN single point, at the higher cutoff and on the finer mesh, in our DFT code, 2 runs (433 atoms): 80 to 83 s each on 16 vCPUs (AMD EPYC).", "relaxations in r²SCAN and then in HSE06, in our DFT code (129 atoms): 43 s on 16 vCPUs (AMD EPYC).", "elastic bands in r²SCAN and then in HSE06, with their ends' relaxations, in our DFT code (129 atoms): 226 s on 16 vCPUs (AMD EPYC).", "HSE06 single point, in our DFT code (129 atoms): 36 s on 16 vCPUs (AMD EPYC).", "r²SCAN single points that test a closed shell against spin-polarised states, in our DFT code, 3 runs (129 to 433 atoms): 47 to 179 s each on 16 vCPUs (AMD EPYC)."]}